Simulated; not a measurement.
{"formula": "TlICl5", "space_group": "C2/c", "property": "electric field gradients and quadrupole couplings", "method": {"name": "r²SCAN+rVV10", "program": "dft", "known_error": "In our tests on 74 crystals, 83 quadrupole couplings of various elements lay typically 10% from the measured ones, and within 25% four times in five, though small ones can be far off."}, "notes": ["The gradients are for atoms at rest. Vzz is the tensor's principal value of largest size. A coupling is the size of eQVzz/h, for the isotope's tabulated quadrupole moment Q (Stone, IAEA, INDC(NDS)-0833, 2021). A site's number counts its element's sites in the structure's order.", "Spin–orbit coupling is left out, which can move the gradients at and beside Tl and I. In our tests it moved some heavy elements' by next to nothing, and Bi's in Bi₂Se₃ by over half.", "We haven't compared a gradient at Tl with measurement, so the known error doesn't cover it."], "caution": "Some of these results are doubtful; see the notes after them.", "structure": {"cell": {"a": 14.092, "b": 5.204, "c": 11.753, "beta": 101.45}, "sites": [["Tl", "4e", 0, 0.403, 0.25], ["I", "4c", 0.25, 0.25, 0], ["Cl", "4e", 0, -0.1004, 0.25], ["Cl", "8f", 0.0844, 0.2939, 1.0442], ["Cl", "8f", 0.2115, 0.6045, 0.8503]], "relaxed_in": "r²SCAN+rVV10", "starting_structure": "a calculated one from the Alexandria database"}, "values": {"sites": {"Tl": {"Vzz_1e21_V_per_m2": -23.0, "asymmetry": 0.55}, "I": {"Vzz_1e21_V_per_m2": -177, "asymmetry": 0.02, "isotope": "127I", "quadrupole_coupling_size_MHz": 2950, "highest_NQR_line_MHz": 885}, "Cl1": {"Vzz_1e21_V_per_m2": 30.1, "asymmetry": 0.08, "Vzz_axis": "along b (towards a neighbouring Tl)", "isotope": "35Cl", "quadrupole_coupling_size_MHz": 59.4, "highest_NQR_line_MHz": 29.7}, "Cl2": {"Vzz_1e21_V_per_m2": 24.2, "asymmetry": 0.16, "Vzz_axis": "towards a neighbouring I", "isotope": "35Cl", "quadrupole_coupling_size_MHz": 47.8, "highest_NQR_line_MHz": 24.0}, "Cl3": {"Vzz_1e21_V_per_m2": 21.8, "asymmetry": 0.4, "Vzz_axis": "towards a neighbouring I", "isotope": "35Cl", "quadrupole_coupling_size_MHz": 43.0, "highest_NQR_line_MHz": 22.1}}}, "ground_state": {"method": "r²SCAN+rVV10", "program": "dft", "energy_above_hull_meV_per_atom": 96, "magnetic_order": "none"}, "notes_on_the_results": {"notes": ["By Löwdin's projections, Cl1's p orbital along the axis of Vzz holds 1.45 electrons, and the two across it 1.94 each on average; Cl2's p orbital along the axis of Vzz holds 1.50 electrons, and the two across it 1.92 each on average; Cl3's p orbital along the axis of Vzz holds 1.53 electrons, and the two across it 1.91 each on average. These counts move charge from anions to cations, so they compare only between sites with like neighbours, and to about 0.03 electron. In our tests such counts followed large changes of a gradient, but not always those of about 10%.", "At Tl and I, a coarser mesh of k-points may change the gradient by up to a quarter, or by 0.04 × 10²¹ V/m² where it is small.", "The remaining notes are on the crystal's structure and ground state.", "The crystal's relaxation moved far from the starting structure.", "The crystal's strongest bonds, judged by their lengths, formed layers before its relaxation, and now form a three-dimensional network.", "In our runs, under 1% of the halogen-rich crystals that began from a measured structure were metals without moments. So the real crystal may distort, split its valences or take moments, and have a gap, though HSE06 seldom opened one in such a metal's own structure."]}, "run_times": {"this_property": ["r²SCAN+rVV10 single point with electric field gradients, 2 runs (14 atoms): 23 s (225 k-points) and 35 s (480 k-points) on 16 vCPUs (Intel Xeon).", "r²SCAN+rVV10 single point (14 atoms, 225 k-points): 25 s on 16 vCPUs (Intel Xeon).", "Together these used 22 vCPU-minutes."]}}